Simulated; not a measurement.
{"formula": "Y6GaSi2", "space_group": "Immm", "property": "optical response and colour of a metal", "method": {"name": "r²SCAN", "program": "dft", "known_error": "In our tests on 21 metals, its reflectance near 633 nm missed the measured one by 4 percentage points in the median, but by 19 to 28 in copper, TiN and AuAl₂, and in an earlier test by 38 in VN."}, "notes": ["The spectrum is that of independent particles, without local fields or spin–orbit coupling. The free electrons' damping isn't calculated, but taken as 0.1 eV. The transitions between bands are smeared by 0.1 eV, and their lifetimes, which would smooth peaks and dips, are left out.", "A reflectance is a flat surface's at normal incidence, and the colour is that of its mirror reflection in daylight. They and ε are means over polarisations. The film is free-standing and has that mean ε, and the sunlight is AM1.5G. The sphere is far smaller than the wavelength, and a value for a range is a mean over photon energy.", "The lowest plasmon is taken as the first energy at which ε₁ rises through zero with an ε₂ under 2, or under 5 if that zero is sharp. The strongest peak of energy loss can lie far higher. Over 8 eV ε₁ often grazes zero, so the plasmon can be many eV wide, and another zero could have counted. Its energy hasn't been tested against measurement."], "structure": {"cell": {"a": 9.495, "b": 9.639, "c": 10.147}, "sites": [["Y", "8l", 0, 0.1967, 0.2434], ["Y", "8m", 0.2956, 0, 0.3234], ["Y", "8n", 0.2683, 0.1781, 0], ["Ga", "2a", 0, 0, 0], ["Ga", "2c", 0.5, 0.5, 0], ["Si", "4g", 0, 0.3669, 0], ["Si", "4j", 0.5, 0, 0.1166]], "relaxed_in": "r²SCAN", "starting_structure": "a calculated one from the Alexandria database"}, "values": {"unscreened_plasma_energy_of_free_electrons_eV": 1.22, "least_unscreened_plasma_energy_over_polarisations_eV": 1.09, "polarisation_of_plasmon_and_onset": "along c", "lowest_plasmon_eV": 13.61, "interband_onset_eV": null, "reflectance_percent": {"450 nm": 49, "550 nm": 49, "633 nm": 52, "650 nm": 53}, "permittivity_at_633_nm": {"ε1": 1.5, "ε2": 19}, "interband_ε2": {"0.5 eV": 43, "0.75 eV": 28, "1 eV": 23, "1.25 eV": 25, "1.5 eV": 24, "2 eV": 19, "3 eV": 12, "5 eV": 6.9}, "colour_CIELAB": {"L*": 76, "a*": 2, "b*": 1, "C*": 2}, "sunlight_absorbed_by_an_opaque_piece_percent": 48, "daylight_through_a_10_nm_film_percent": 27, "width_of_hyperbolic_range_eV": 0.0, "absorption_of_a_small_sphere_in_water_um2_per_um3": {"400 to 700 nm": 16, "700 to 1350 nm": 4.9}, "mean_interband_ε2_from_800_to_2500_nm": 27}, "ground_state": {"method": "r²SCAN", "program": "dft", "energy_above_hull_meV_per_atom": 31, "magnetic_order": "none"}, "notes_on_the_results": {"notes": ["The free electrons' plasma energy is 1.22 eV (1.1 along a, 1.2 along b and 1.4 along c). The plasmon is given for light polarised along c, where the crystal conducts best. That polarisation's ε₁ first rises through zero at 0.90 eV, but with an ε₂ of 25 that is too damped to count as a plasmon. The lowest zero that is sharp, or has little loss, is the plasmon at 13.61 eV.", "For light polarised along c, the ε₂ of the transitions between bands is already over 1 at 0.3 eV, the lowest energy that is looked at, so no onset is given. A clear window, in which it stays under 1 just above the plasmon, is looked for only where the plasmon lies under 5 eV.", "At 633 nm, by axis, ε is 6.8 + 17i along a, −1.7 + 21i along b and −0.66 + 19i along c. Depending on the polarisation, it reflects 47% along a, 56% along b and 54% along c, a contrast of 9 points.", "The absorption of a small sphere of it in water has no strong, clear peak between 0.5 and 5 eV, but rises to 68 μm² per μm³ by 5 eV. The sphere's plasmon needs ε₁ near −3.5 and a small ε₂.", "From 1.75 eV to 3.32 eV, ε₁ is negative for one polarisation and positive for another, and that is the widest of several such stretches. But to count as hyperbolic it has to be larger in size than ε₂ in both, and no such range is 0.05 eV wide. Within that stretch it comes nearest at 2.20 eV, where ε is 1.4 + 17i along a, 2.3 + 16i along b and −1.6 + 16i along c."]}, "run_times": {"this_property": ["r²SCAN single point with independent-particle optics (18 atoms, 5×5×5 k-mesh, 276 bands, k·p interpolation between the k-points): 64 s on 16 vCPUs (AMD EPYC)."]}}